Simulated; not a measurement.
{"material": "amorphous SiO₂/largely crystalline HfO₂ with an oxide layer of 50% Na and 50% Nb", "family": "dipole layers between amorphous silica and largely crystalline hafnia", "design": {"dopant": "Na", "codopant": "Nb", "share": 50}, "added_cations_1e14_per_cm2": {"Na": 3.63, "Nb": 3.63}, "method": "Learned potentials made this structure. NEP89 quenched the two films, and PET-MAD relaxed them, and then, with every mass set to 25 u, melted the middle of the stack at 5000 K, held it at 3200 K for 4.5 ps, cooled it to 1400 K in 9 ps and then to 100 K, and relaxed it. r²SCAN at 500 eV (PAW, Γ point, dipole correction) then relaxed it for up to 12 steps, towards 0.12 eV/Å. Atoms tagged 0 stayed where the potentials put them, and those tagged 2 moved as one body. The undoped stacks' and crystalline oxides' values were calculated beforehand in the DFT code, with the same PAW files. A threshold shift is the vacuum step of a blank, which is the same stack with a layer of HfO₂, less this stack's.", "check_against_measurements": "This method missed its check: for six elements, differences between mean shifts were 0.32 V off, where 0.25 was allowed and predicting no change gives 0.44. That supports a large change's direction, and not its size. The other quantities are unchecked. No measured shift was compared for Na. No measured shift was compared for Nb.", "limits": "There is no silicon channel, gate metal or fixed charge, and the layer was put at the interface by hand. The potentials have no explicit long-range electrostatics. PET-MAD's energies favour large dipoles more than r²SCAN's do, so it probably exaggerates differences between layers. The slab's free faces can set its gap. The melt's height is fixed by an assumed volume for each oxide, which the added thickness mostly repeats.", "note": "This is one small glass. Its step scatters from glass to glass by 0.6 to 1.2 V, depending on the layer, so only the mean of many is a prediction. A state's shares are as the DFT code divides it among the atoms, and another division would give other shares.", "zero_of_the_shifts": "The blank only adds HfO₂ to HfO₂, which should shift nothing, yet its vacuum step lies 0.26 ± 0.05 V from that of the stack with no layer, for an unknown cause. So the zero of these shifts is unsure by about that much, and those from the blank were mostly more negative than the measured ones.", "threshold_shift_of_all_cells_V": {"mean": -1.181, "standard_error": 0.086, "cells": 126, "mean_from_the_stack_with_no_layer": -0.92}, "r2SCAN": {"vacuum_step_hafnia_less_silica_eV": 0.306, "slab_gap_eV": 2.23, "highest_filled_state_shares": {"O": 0.96, "Si": 0.0, "Hf": 0.04, "Nb": 0.0, "Na": 0.0}, "lowest_empty_state_shares": {"O": 0.32, "Si": 0.03, "Hf": 0.0, "Nb": 0.65, "Na": 0.0}, "threshold_shift_V": -1.85, "largest_force_left_eV_per_angstrom": 0.107, "dopants": {"Na": {"effective_coordination_number": 4.04, "oxygen_bond_angstrom": 2.309, "share_of_its_oxygens_on_Si": 0.29, "share_of_its_oxygens_on_Hf": 0.76}, "Nb": {"effective_coordination_number": 4.59, "oxygen_bond_angstrom": 1.917, "share_of_its_oxygens_on_Si": 0.42, "share_of_its_oxygens_on_Hf": 0.47}}, "Si_O_Si_bridges": 43, "oxygens_on_one_Si": 10, "O_O_bonds": 0}, "structure_from_the_learned_potentials": {"cell_angstrom": [10.5, 10.5, 29.0], "elements": "O Si Si Si O O O Si O O O O O O O Si O O Si Si O O Si O O Si O O Si O Si O Si O Si O O O Si O O O O O Si Si O O O Si O O O O Si O O Si O O O O O Si O Si O Si Si Si O O O O O Hf O Hf O O Hf Hf Hf Hf Hf O O O Hf O O O O Hf O Hf O O O O O O O O O O O O O Hf O Hf Hf O Hf Hf O O O O Hf Hf O O O Hf O O Hf O Hf Hf Hf O O O Hf O O O O Hf O O Nb O Na O O O O O Nb O Nb Nb Na O Na O O Na O O", "tags": "11101010011010101100010010001110100001111110111101101010100001010011101011112111111121212122222122121222122212212221111121112221112222112212212111111111111111111111", "positions_angstrom": [[0.272, 6.642, 14.188], [6.778, 9.738, 10.333], [1.729, 6.532, 13.435], [6.634, 8.382, 7.417], [5.472, 1.795, 12.693], [3.826, 2.789, 8.732], [7.982, 0.216, 10.887], [9.465, 2.589, 8.184], [0.504, 2.255, 7.721], [7.597, 6.805, 12.915], [0.11, 5.24, 9.947], [0.215, 10.23, 7.678], [7.069, 8.474, 11.29], [9.564, 5.928, 5.997], [5.395, 0.009, 10.652], [0.152, 10.073, 6.043], [0.629, 3.16, 11.563], [4.806, 3.871, 15.754], [8.408, 1.641, 5.748], [4.251, 2.934, 7.192], [5.741, 6.997, 7.418], [3.827, 10.15, 12.725], [5.97, 5.375, 7.339], [7.142, 5.053, 6.276], [5.82, 6.3, 10.99], [5.689, 0.572, 6.01], [8.088, 7.968, 6.873], [10.138, 7.206, 8.308], [0.084, 1.84, 10.78], [1.335, 5.584, 12.198], [6.898, 5.389, 10.165], [8.391, 1.663, 7.382], [3.681, 3.103, 10.271], [6.766, 9.087, 8.859], [2.854, 0.858, 6.055], [1.548, 0.157, 5.383], [4.211, 0.313, 5.34], [1.166, 1.003, 9.904], [9.685, 6.544, 9.706], [8.701, 7.143, 16.257], [5.001, 3.709, 10.944], [9.053, 9.126, 12.828], [2.552, 4.249, 10.309], [4.683, 4.481, 6.893], [8.414, 7.908, 12.006], [3.635, 8.731, 13.519], [4.977, 7.809, 13.17], [9.404, 2.329, 9.783], [3.076, 2.492, 6.13], [8.348, 2.091, 14.562], [8.11, 6.289, 9.622], [6.43, 4.784, 8.775], [9.679, 7.426, 11.095], [9.149, 4.119, 7.788], [5.938, 6.655, 12.592], [2.651, 0.53, 7.666], [2.322, 7.96, 12.918], [9.586, 7.378, 6.774], [9.504, 0.503, 5.349], [8.792, 3.213, 5.349], [6.974, 1.133, 5.159], [3.409, 1.741, 11.143], [6.045, 9.573, 6.504], [4.539, 0.764, 11.817], [5.433, 1.809, 7.046], [8.686, 4.574, 6.294], [10.193, 0.891, 12.012], [8.8, 0.139, 12.32], [1.153, 4.598, 10.984], [1.196, 0.878, 8.299], [8.096, 0.85, 13.552], [10.424, 8.464, 5.877], [10.428, 2.596, 18.061], [3.179, 5.268, 17.97], [1.966, 1.145, 15.644], [6.742, 3.823, 16.466], [10.247, 1.271, 22.026], [10.158, 3.943, 19.744], [1.395, 7.863, 20.162], [8.518, 2.708, 20.197], [6.828, 9.23, 19.764], [1.539, 6.573, 18.584], [10.392, 3.762, 16.443], [5.011, 6.685, 18.386], [6.747, 5.05, 23.414], [1.395, 2.609, 20.236], [4.999, 9.002, 23.779], [0.499, 10.332, 17.741], [4.999, 7.634, 22.308], [1.674, 4.15, 15.779], [3.243, 3.799, 21.829], [6.747, 6.518, 22.02], [10.251, 3.799, 21.832], [10.247, 5.048, 23.417], [3.245, 1.27, 22.023], [8.44, 6.649, 18.349], [4.994, 3.752, 23.779], [1.5, 8.998, 23.78], [7.472, 1.927, 15.881], [10.246, 6.518, 22.024], [5.004, 5.188, 19.749], [1.499, 3.752, 23.791], [1.496, 0.941, 23.841], [8.497, 0.945, 23.84], [1.594, 6.874, 16.498], [8.494, 6.196, 23.838], [6.754, 3.797, 21.831], [4.998, 0.943, 23.833], [4.997, 2.727, 20.244], [4.998, 2.384, 22.308], [6.755, 9.047, 21.825], [10.322, 9.289, 19.598], [1.496, 7.633, 22.306], [1.496, 6.195, 23.838], [8.498, 7.635, 22.306], [1.582, 1.378, 18.631], [5.024, 7.868, 20.204], [8.467, 5.17, 19.747], [8.526, 10.241, 19.4], [1.5, 5.08, 19.918], [10.247, 10.295, 23.412], [3.419, 9.316, 19.71], [3.056, 10.428, 17.845], [6.739, 7.89, 18.237], [3.249, 6.519, 22.024], [6.75, 10.298, 23.41], [10.249, 9.048, 21.824], [3.258, 7.811, 18.389], [6.717, 3.923, 19.739], [8.57, 4.471, 15.982], [1.496, 2.386, 22.315], [8.499, 2.388, 22.313], [3.246, 10.295, 23.41], [8.502, 3.753, 23.79], [5.174, 10.305, 19.506], [7.48, 4.264, 11.219], [3.246, 5.047, 23.415], [6.751, 1.269, 22.021], [6.732, 5.354, 17.868], [4.999, 6.195, 23.841], [8.501, 9.002, 23.782], [3.314, 3.924, 19.703], [3.246, 9.047, 21.823], [8.578, 7.808, 20.119], [10.449, 7.565, 15.9], [7.582, 3.323, 13.737], [4.893, 1.405, 18.037], [0.361, 9.275, 15.376], [9.89, 2.473, 14.826], [4.638, 6.534, 16.335], [3.068, 2.618, 18.238], [3.308, 9.114, 15.055], [2.012, 10.024, 16.263], [10.286, 7.807, 18.117], [3.448, 5.158, 15.969], [6.182, 3.585, 12.463], [8.907, 5.257, 13.886], [2.941, 5.833, 14.218], [1.402, 2.308, 13.836], [10.304, 5.244, 17.948], [5.612, 5.189, 13.29], [8.46, 1.348, 17.969], [6.653, 2.777, 18.101], [1.6, 10.414, 20.039]]}, "structure_after_r2SCAN": {"cell_angstrom": [10.5, 10.5, 29.0], "elements": "O Si Si Si O O O Si O O O O O O O Si O O Si Si O O Si O O Si O O Si O Si O Si O Si O O O Si O O O O O Si Si O O O Si O O O O Si O O Si O O O O O Si O Si O Si Si Si O O O O O Hf O Hf O O Hf Hf Hf Hf Hf O O O Hf O O O O Hf O Hf O O O O O O O O O O O O O Hf O Hf Hf O Hf Hf O O O O Hf Hf O O O Hf O O Hf O Hf Hf Hf O O O Hf O O O O Hf O O Nb O Na O O O O O Nb O Nb Nb Na O Na O O Na O O", "tags": "11101010011010101100010010001110100001111110111101101010100001010011101011112111111121212122222122121222122212212221111121112221112222112212212111111111111111111111", "positions_angstrom": [[0.482, 6.434, 14.471], [6.829, 9.67, 10.365], [1.892, 6.357, 13.64], [6.634, 8.382, 7.417], [5.557, 1.69, 12.767], [3.826, 2.789, 8.732], [8.004, 0.168, 10.934], [9.465, 2.589, 8.184], [0.504, 2.255, 7.721], [7.703, 6.745, 12.929], [0.357, 5.29, 9.961], [0.215, 10.23, 7.678], [7.184, 8.364, 11.23], [9.564, 5.928, 5.997], [5.435, -0.114, 10.728], [0.152, 10.073, 6.043], [0.666, 3.154, 11.541], [4.988, 3.712, 15.964], [8.408, 1.641, 5.748], [4.251, 2.934, 7.192], [5.741, 6.997, 7.418], [3.898, 10.045, 12.808], [5.97, 5.375, 7.339], [7.142, 5.053, 6.276], [5.926, 6.197, 11.021], [5.689, 0.572, 6.01], [8.088, 7.968, 6.873], [10.138, 7.206, 8.308], [0.119, 1.84, 10.782], [1.448, 5.511, 12.337], [6.981, 5.262, 10.193], [8.391, 1.663, 7.382], [3.819, 3.025, 10.317], [6.766, 9.087, 8.859], [2.854, 0.858, 6.055], [1.548, 0.157, 5.383], [4.211, 0.313, 5.34], [1.203, 1.01, 9.892], [9.799, 6.489, 9.723], [8.97, 6.833, 16.487], [5.198, 3.543, 10.943], [9.118, 9.074, 12.832], [2.731, 4.201, 10.485], [4.683, 4.481, 6.893], [8.508, 7.847, 12.005], [3.778, 8.622, 13.63], [5.11, 7.705, 13.211], [9.422, 2.305, 9.776], [3.076, 2.492, 6.13], [8.504, 2.001, 14.666], [8.25, 6.099, 9.666], [6.43, 4.784, 8.775], [9.77, 7.402, 11.08], [9.149, 4.119, 7.788], [6.049, 6.538, 12.622], [2.651, 0.53, 7.666], [2.458, 7.804, 13.125], [9.586, 7.378, 6.774], [9.504, 0.503, 5.349], [8.792, 3.213, 5.349], [6.974, 1.133, 5.159], [3.513, 1.645, 11.16], [6.045, 9.573, 6.504], [4.605, 0.668, 11.894], [5.433, 1.809, 7.046], [8.686, 4.574, 6.294], [10.244, 0.845, 11.975], [8.871, 0.094, 12.341], [1.296, 4.582, 11.073], [1.196, 0.878, 8.299], [8.228, 0.798, 13.604], [10.424, 8.464, 5.877], [10.69, 2.309, 18.288], [3.437, 4.972, 18.224], [2.155, 0.944, 15.971], [6.897, 3.541, 16.746], [10.525, 0.965, 22.299], [10.419, 3.633, 20.012], [1.646, 7.56, 20.43], [8.791, 2.409, 20.456], [7.108, 8.927, 20.043], [1.809, 6.269, 18.861], [10.598, 3.499, 16.688], [5.278, 6.394, 18.675], [7.025, 4.744, 23.688], [1.648, 2.303, 20.493], [5.277, 8.696, 24.052], [0.774, 10.019, 18.005], [5.277, 7.328, 22.582], [1.868, 3.921, 16.02], [3.521, 3.494, 22.102], [7.025, 6.212, 22.293], [10.529, 3.493, 22.105], [10.525, 4.742, 23.69], [3.523, 0.964, 22.296], [8.691, 6.345, 18.614], [5.272, 3.447, 24.052], [1.778, 8.693, 24.054], [7.566, 1.75, 15.936], [10.524, 6.212, 22.297], [5.26, 4.882, 20.024], [1.777, 3.446, 24.064], [1.774, 0.635, 24.114], [8.775, 0.639, 24.113], [1.904, 6.624, 16.76], [8.772, 5.891, 24.111], [7.032, 3.491, 22.104], [5.276, 0.637, 24.106], [5.278, 2.422, 20.506], [5.276, 2.078, 22.581], [7.033, 8.741, 22.099], [10.597, 8.988, 19.877], [1.775, 7.327, 22.579], [1.774, 5.889, 24.112], [8.776, 7.33, 22.58], [1.841, 1.097, 18.882], [5.312, 7.56, 20.472], [8.733, 4.867, 19.996], [8.803, 9.939, 19.656], [1.76, 4.776, 20.181], [10.525, 9.99, 23.685], [3.689, 9.021, 19.992], [3.33, 10.113, 18.08], [7.01, 7.598, 18.504], [3.527, 6.213, 22.297], [7.028, 9.993, 23.684], [10.527, 8.742, 22.098], [3.518, 7.504, 18.699], [6.981, 3.6, 20.012], [8.729, 4.166, 16.281], [1.774, 2.08, 22.588], [8.777, 2.082, 22.586], [3.524, 9.989, 23.684], [8.78, 3.447, 24.063], [5.443, 9.988, 19.777], [7.584, 4.137, 11.227], [3.524, 4.742, 23.688], [7.029, 0.964, 22.294], [6.958, 5.068, 18.149], [5.277, 5.889, 24.114], [8.779, 8.696, 24.055], [3.588, 3.622, 19.976], [3.524, 8.741, 22.097], [8.853, 7.505, 20.379], [10.729, 7.319, 16.225], [7.788, 3.254, 13.793], [5.166, 1.08, 18.314], [0.644, 9.002, 15.635], [10.057, 2.272, 15.006], [4.844, 6.344, 16.6], [3.355, 2.302, 18.522], [3.562, 8.989, 15.186], [2.285, 9.792, 16.504], [10.546, 7.507, 18.37], [3.638, 5.007, 16.203], [6.363, 3.443, 12.53], [8.769, 5.499, 14.5], [3.102, 5.629, 14.408], [1.699, 2.292, 14.22], [10.562, 4.96, 18.19], [5.755, 5.061, 13.309], [8.721, 1.032, 18.166], [6.918, 2.463, 18.348], [1.881, 10.124, 20.295]]}, "run_times": ["melt and quench of 2 cells with the learned potential PET-MAD, 64 runs (164 atoms): 2,143 to 8,063 s each on 4 vCPUs (AMD EPYC, Intel Xeon).", "r²SCAN relaxation, 127 runs (164 atoms): 98 to 1,112 s each on 16 vCPUs (AMD EPYC, Intel Xeon).", "HSE06 single point, 3 runs (164 atoms): 463 to 929 s each on 16 vCPUs (AMD EPYC, Intel Xeon)."]}